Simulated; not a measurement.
{"formula": "FeSc2S4", "space_group": "Fd-3m", "property": "electronic permittivity and Born charges", "method": {"name": "HSE06 perturbation theory, with the ions held, on the structure from r²SCAN, in its magnetic order and averaged over that order's domains", "program": "dft", "known_error": "In our tests of HSE06 on 15 magnetic insulators, beside four in which it gave no value or didn't finish, the electronic permittivity was typically 6% from the measured one, and no crystal's mean error was much over 10%, except in two compounds of Eu, whose values were 20 and 51% too high."}, "notes": ["The structure's stability wasn't tested in HSE06.", "The remaining notes are on the crystal's structure and ground state.", "r²SCAN can choose the wrong magnetic order, or give one to a crystal that really has none."], "caution": "Some of these results are doubtful; see the notes after them.", "structure": {"origin_choice": 2, "cell": {"a": 10.501}, "sites": [["Fe", "8a", 0.125, 0.125, 0.125], ["Sc", "16d", 0.5, 0.5, 0.5], ["S", "32e", 0.2544, 0.2544, 0.2544]], "relaxed_in": "r²SCAN", "starting_structure": "a measured one from the Crystallography Open Database"}, "values": {"electronic_permittivity": null, "refractive_index": null, "principal_refractive_indices": null, "birefringence": null, "reflectance_below_the_gap": null, "electronic_polarisability_Å3_per_formula_unit": null, "electronic_permittivity_tensor": null, "born_charges_e": null}, "ground_state": {"method": "r²SCAN", "program": "dft", "energy_above_hull_meV_per_atom": 29, "magnetic_order": "antiferromagnetic"}, "notes_on_the_results": {"notes": ["The numbers that follow are only as calculated, and are too unsure to count as results. The response to a field didn't converge with the k-points of our usual mesh, and a run on a finer one gave no result.", "Electronic permittivity ε∞, with the ions held: 6.52. Well below the gap and above the vibrations, the mean gives a refractive index of 2.554.", "Born charges in e, as means over directions: Fe +2.54, Sc +3.71 (principal values +3.36, +3.36 and +4.42), S −2.49 (principal values −2.85, −2.31 and −2.31).", "Where the gap without exact exchange is narrow or closed, as it is here, HSE06's electronic permittivity can be far off.", "The remaining notes are on the crystal's structure and ground state.", "In its magnetic order, a distortion strains the crystal by up to 0.5% and shifts atoms by up to 0.02 Å, which is averaged out in the structure that is given.", "Calculated moments can open a gap as narrow as this crystal's in one that is really a metal, as r²SCAN's do in TaSe₂, though a real gap may also be wider."]}, "run_times": {"this_property": ["HSE06 single point (28 atoms, 18 k-points, spin-polarised): 2.0 min on 16 vCPUs (AMD EPYC).", "HSE06 DFPT permittivity and Born charges with their ground state (28 atoms, 18 k-points, spin-polarised): 66 min on 32 vCPUs (AMD EPYC).", "PBEsol+U single point, 2 runs (28 atoms, 3×3×3 k-mesh, spin-polarised): 39 to 53 s each on 4 vCPUs (AMD EPYC).", "PBEsol+U single point (28 atoms, 72 k-points, spin-polarised): 15 s on 16 vCPUs (AMD EPYC).", "PBEsol+U search for the lowest filling of the orbitals (28 atoms, 4 k-points, spin-polarised, light settings): 2.2 min on 4 vCPUs (AMD EPYC).", "PBEsol+U single point with band energies, 2 runs (28 atoms, 72 k-points, spin-polarised): 22 s (bands at 8 k-points) and 31 s (bands at 43 k-points) on 16 vCPUs (AMD EPYC).", "HSE06 DFPT permittivity and Born charges with their ground state, unfinished (28 atoms, 64 k-points, spin-polarised): 11 h on 32 vCPUs (AMD EPYC).", "Together these used 382 vCPU-hours."]}}